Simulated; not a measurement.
{"title": "A matched pair for the selective deposition of HfO₂: HfCl₄, with Et₂S₂ as the inhibitor, on Ru(0001) and on HfO₂", "precursor": "HfCl₄ [hafnium tetrachloride]", "inhibitor": "Et₂S₂ [diethyl disulfide]", "series": ["Selective deposition: HfCl₄ [hafnium tetrachloride], after each inhibitor, on two surfaces. The first is bare Ru(0001), and the second is amorphous HfO₂ with 6.7 OH per nm²"], "method": "Plane-wave PAW DFT, on periodic slabs. Learned potentials quenched any glass and proposed the poses and paths, and r²SCAN+rVV10 refined the lowest, so it gives the structures, bond lengths and charges. The other functionals' energies are single points on those structures, with hybrids only where the slab has a gap. A lower pose or path may exist, and only a few sorts of first reaction were searched. On a layer those were up to three sorts at what is left of the surface, and one attack on the inhibitor.", "known_errors": "Such calculations failed our test of whether they predict a measured selectivity. A kinetic rule, which we fixed beforehand, turned their energies into a call of growth on one surface, on the other, or with no selectivity. It was right for 22 of 50 published cases (44%), where always saying “no selectivity” is right for 25. Of the 25 selective cases it got 6 and had 3 backwards, and it called 9 of the other 25 selective. Where all the functionals agreed it was right for 19 of 38. On 24 further cases it got 11, as does that same guess. This tests the slabs, the energies and that rule together, and says nothing of any one energy's accuracy. The simpler comparisons of rates that are given here weren't tested themselves, and neither they nor the methods' agreement should be read as a forecast of whether or where a film grows. Each surface is one small, ideal patch, which is taken to stay as it is. A rate is that of the most reactive site that was found, however scarce, so a face with few such sites can seem as reactive as one with many. Steps, grain boundaries, dirt, later reactions, the precursor's decomposition in the gas and the growth of nuclei are left out, so a ratio of first steps' rates isn't a film's selectivity. This method's transition states missed our check against measurements: r²SCAN+rVV10 put 18 of 19, mostly of small molecules on silicon and metals, lower against the gas than experiments do, and was off by 0.38 eV on average (76% of their mean size, or 3.7 decades in a rate at 250 °C), and rev-vdW-DF2 by 0.30 eV (59%). A second check judged r²SCAN+rVV10's mean errors by pass marks that we fixed beforehand. Its measurements are mostly of small molecules, and its desorptions mostly of weakly bound ones, near 200 K. The 55 free-energy barriers to desorption from metals were 22% off, mostly too high, which passes, but is no better than guessing one value for all (rev-vdW-DF2 was 30% off, mostly too low, and misses). Without Au and Ag r²SCAN+rVV10's error is 32%, which would miss. The 31 on bare oxides and graphite were 18% off, which passes (rev-vdW-DF2 was 29% off, and misses). The 20 prefactors of desorption were 1.5 decades off, mostly too high, which only just passes, but is no better than guessing one value for all. The 16 free-energy barriers to a first reaction on metals were 26% off, mostly too low, which misses (rev-vdW-DF2 was 26% off, mostly too low, and misses). The 14 free-energy barriers to a layer's decomposition on metals were 51% off, mostly too high, which misses, and is no better than guessing one value for all (rev-vdW-DF2 was 50% off, and misses). The worst was four times too high, in a perfect layer that left its fragments no free site, and 3 more layers gave no value. The 10 chances that a precursor reacts at a collision were 4.2 decades off, too high in 8, which misses, and is no better than guessing one value for all (rev-vdW-DF2 was 4.0 decades off, too high in 8, and misses). About half of those references are our estimates from the dose that saturates a face, whereas the calculation is for its best site. The 12 chances that H₂ or CH₄ reacts at a collision with a metal were 1.6 decades off, too high in 12, which passes (rev-vdW-DF2 was 1.0 decades off, too high in 10, and passes). The 43 full layers' densities were 27% off, which misses. On metals the outcome was right for 42 of 43 molecules that react on heating, and 18 of 27 that leave whole, which misses. Another 5 of its slowest cases hadn't ended. No rate was checked for a precursor of Mo, Ru or Hf, on a native oxide, or for any precursor on a layer.", "definitions": "Energies are electronic ones, in eV, with no zero-point term. A binding energy, a top and a reaction energy count from the surface and the molecule apart, and are negative where they lie lower. A reaction's top is its highest saddle, or what stands in for one, and its products may lie higher still. Its barrier is that top above the whole molecule's bound state, as it's given. No barrier was searched between that state and the gas or a path's start, so the desorption barrier is taken as the binding's size. A reaction's values are those of the site where its path was followed, and its product may lie lower at another. A table of the fastest reaction's rates takes each method's own fastest at each temperature. But on a layer each reaction's way in from the gas was followed too, and gives the top where it's the harder step. A layer's loss counts from the intact layer, with any co-reactant apart. It's that of one of the better-held molecules, so a weaker one may go sooner, and the last ones later. A method that has no value for it is given r²SCAN+rVV10's in the fates. Those and the uptakes are a freshly dosed layer's, before any co-reactant. A star marks what is bound to the surface, and ·H a molecule or ligand that has taken up a hydrogen.", "rates": {"about": "Rates are by transition-state theory, from each named method's energies on r²SCAN+rVV10's structures, with a value for each temperature. The spread is the range of the methods' logarithms. rev-vdW-DF2 and optB88-vdW are close kin, so their agreement shows little. Gases are ideal, with their translation, rigid rotation, symmetry number and spin. Calculated vibrations are r²SCAN+rVV10's harmonic ones, of the whole molecule and of the surface's light atoms that it engages. A small imaginary one counts as real, and any under 50 cm⁻¹ is raised to that. Vibrations from the clean face are r²SCAN+rVV10's harmonic ones for the same sort of state without the inhibitor, so they leave out any entropy that crowding takes. Estimated vibrations come from a rule of ours, which turns a gas's rigid motions into soft vibrations and is fitted to calculated ones, so their prefactors are only typical ones. On 919 calculated states, most of them outside that fit, it misses the free energy's thermal part by 12% on average (about 13-fold in a rate at 280 °C), and by far more with bulky ligands, so it's shifted to match a like calculated state where there is one. Every site is taken to cover 0.2 nm², to match the calculated one, to ignore its neighbours and to trap each molecule that strikes it while it's empty. Desorption follows from that by detailed balance. “At once” marks a constant over kT/h, about 10¹³ s⁻¹, where this theory fails and no spread is given. A reaction's rate is how fast an unreacted site is converted for good, if that were its only reaction. A product can fall back until its by-product leaves, or until a further step uses it up, which is assumed to take a second. Only the time that a site spends unreacted is counted, so a rate can exceed that step's. A reaction with no barrier, whose product lies below the bound molecule, is taken straight from the gas, with no wait as that molecule, so its rate is an upper limit. A layer's group that leaves as a molecule counts as lost only once it's in the gas. The rate includes the wait for a molecule, so it can't exceed the collisions, and methods that all reach that limit may still differ on the barrier. Tunnelling, other conformers and a weakly bound molecule's free gliding are left out, so the spread isn't the whole error. These are single steps on an ideal face, and not rates of growth.", "celsius": [150, 250, 350], "pressures_Pa": {"precursor": 10, "inhibitor": 100}}, "surfaces": {"Ru(0001)": {"is": "bare Ru(0001)", "work_function_eV": {"r²SCAN+rVV10": 5.15}}, "HfO₂": {"is": "amorphous HfO₂ with 6.7 OH per nm²", "note": "This is one patch of 1.2 nm² of one glass, whose sites differ from each other and from other patches'.", "slab's_band_edges_from_the_vacuum_eV": {"r²SCAN+rVV10": {"highest_filled": -5.69, "lowest_empty": -1.4}, "HSE06-D3(BJ)": {"highest_filled": -6.39, "lowest_empty": -1.07}}}}, "precursor_on_the_clean_surfaces": {"Ru(0001)": {"cell": "1.01 nm², 64 atoms before the gas, 3×3 k-points and 510 eV", "whole_molecule": {"held_by": "4 bonds between its Hf and the face's Ru and 3 bonds between its Cl and the face's Ru", "shortest_distances_Å": {"its Hf to the face's Ru": 2.54, "its Cl to the face's Ru": 2.45}, "its_most_stretched_bond": "Hf–Cl, by 10%", "bader_charge_of_the_bound_molecule_e": -0.32, "binding_energy_eV": {"r²SCAN+rVV10": -2.91, "rev-vdW-DF2": -2.4, "optB88-vdW": -2.38, "spread": "0.53 eV (18%)"}, "vibrations": "calculated", "desorption": {"log10_prefactor_per_second_at_250_C": 17.1, "log10_rate_constant_per_second": {"r²SCAN+rVV10": [-16.3, -9.9, -5.6], "rev-vdW-DF2": [-10.2, -5.0, -1.4], "optB88-vdW": [-9.9, -4.7, -1.2], "spread": [6.4, 5.2, 4.4]}}}, "fastest_reaction_by_r²SCAN+rVV10_at_250_C": {"equation": "HfCl₄ → HfCl₃* + Cl*", "doubts": ["Some of these results are doubtful; see the notes after them."], "sort": "scission of its Hf–Cl bond", "lengths_at_its_top_Å": {"Hf–Cl, parting": 4.21}, "bader_charge_of_the_gas's_atoms_at_its_end_e": -0.28, "reaction_energy_eV": {"r²SCAN+rVV10": -2.92, "rev-vdW-DF2": -2.41, "optB88-vdW": -2.32, "spread": "0.60 eV (21%)"}, "vibrations": "calculated", "log10_prefactor_per_second_at_250_C": 12.7, "notes_on_the_results": {"doubts": ["By r²SCAN+rVV10 at 250 °C its product mostly falls back, so its rate rests on the assumed further step, and would be higher if that is quicker, as when its parts move apart on the metal or one of them desorbs.", "Its saddle is very loose, or another motion's."]}}}, "HfO₂": {"cell": "1.19 nm², 105 atoms before the gas, 1×1 k-points and 540 eV", "whole_molecule": {"held_by": "2 bonds between its Hf and the face's O, 1 bond between its Cl and the face's Hf and 2 hydrogen bonds between its Cl and the face's H", "shortest_distances_Å": {"its Hf to the face's O": 2.13, "its Cl to the face's Hf": 2.75, "its Cl to the face's H": 2.24}, "its_most_stretched_bond": "Hf–Cl, by 9%", "bader_charge_of_the_bound_molecule_e": -0.12, "binding_energy_eV": {"r²SCAN+rVV10": -2.85, "rev-vdW-DF2": -2.36, "optB88-vdW": -2.59, "HSE06-D3(BJ)": -3.03, "ωB97M-V": -3.01, "spread": "0.67 eV (24%)"}, "vibrations": "calculated", "desorption": {"log10_prefactor_per_second_at_250_C": 17.6, "log10_rate_constant_per_second": {"r²SCAN+rVV10": [-15.0, -8.7, -4.5], "rev-vdW-DF2": [-9.2, -4.1, -0.6], "optB88-vdW": [-11.9, -6.3, -2.5], "HSE06-D3(BJ)": [-17.2, -10.5, -6.0], "ωB97M-V": [-16.9, -10.3, -5.9], "spread": [8.0, 6.4, 5.4]}}}, "fastest_reaction_by_r²SCAN+rVV10_at_250_C": {"equation": "O–H* + HfCl₄ → O–HfCl₃* + HCl", "sort": "exchange of its Cl with the face's O–H", "lengths_at_its_top_Å": {"O–H, parting": 1.39, "H–Cl, forming": 1.43, "Hf–O, forming": 1.88}, "reaction_energy_with_the_by_product_in_the_gas_eV": {"r²SCAN+rVV10": -1.53, "rev-vdW-DF2": -1.23, "optB88-vdW": -1.38, "HSE06-D3(BJ)": -1.68, "ωB97M-V": -1.65, "spread": "0.45 eV (29%)"}, "desorption_barrier_of_the_by_product_eV": {"r²SCAN+rVV10": 0.39, "rev-vdW-DF2": 0.37, "optB88-vdW": 0.41, "HSE06-D3(BJ)": 0.42, "ωB97M-V": 0.34, "spread": "0.08 eV (21%)"}, "vibrations": "calculated", "log10_prefactor_per_second_at_250_C": 12.5}, "other_reactions": [{"equation": "HfCl₄ → HfCl₃* + Cl*", "r²SCAN+rVV10": {"reaction_energy_eV": -2.65}, "notes_on_the_results": {"doubts": ["At 250 °C its product mostly falls back."]}}]}}, "inhibitor_on_the_clean_surfaces": {"Ru(0001)": {"cell": "1.01 nm², 64 atoms before the gas, 3×3 k-points and 510 eV", "whole_molecule": {"held_by": "no bond or hydrogen bond, going by distances", "shortest_distances_Å": {"its H to the face's Ru": 2.16}, "bader_charge_of_the_bound_molecule_e": 0.0, "binding_energy_eV": {"r²SCAN+rVV10": -0.86, "rev-vdW-DF2": -0.65, "optB88-vdW": -0.76, "spread": "0.21 eV (24%)"}, "vibrations": "calculated", "desorption": {"log10_prefactor_per_second_at_250_C": 16.7, "log10_rate_constant_per_second": {"r²SCAN+rVV10": [6.7, 8.6, 9.9], "rev-vdW-DF2": [9.2, 10.7, 11.6], "optB88-vdW": [7.9, 9.6, 10.7], "spread": [2.5, 2.1, 1.7]}}}, "fastest_reaction_by_r²SCAN+rVV10_at_250_C": {"equation": "Et₂S₂ → C₂H₅S* + C₂H₅S*", "doubts": ["Some of these results are doubtful; see the notes after them."], "sort": "scission of its S–S bond", "bader_charge_of_the_gas's_atoms_at_its_end_e": -0.59, "reaction_energy_eV": {"r²SCAN+rVV10": -5.25, "rev-vdW-DF2": -4.71, "optB88-vdW": -4.54, "spread": "0.71 eV (14%)"}, "vibrations": "calculated", "notes_on_the_results": {"doubts": ["No barrier was found on the path to its product, so its rate is an upper limit.", "Its reaction energy is that of a lower form of the product, to which no way was calculated."]}}}, "HfO₂": {"cell": "1.19 nm², 105 atoms before the gas, 1×1 k-points and 540 eV", "whole_molecule": {"held_by": "1 bond between its S and the face's Hf and 1 hydrogen bond between its S and the face's H", "shortest_distances_Å": {"its S to the face's Hf": 2.99, "its S to the face's H": 2.37}, "bader_charge_of_the_bound_molecule_e": 0.05, "binding_energy_eV": {"r²SCAN+rVV10": -1.25, "rev-vdW-DF2": -1.08, "optB88-vdW": -1.35, "HSE06-D3(BJ)": -1.46, "ωB97M-V": -1.33, "spread": "0.38 eV (30%)"}, "vibrations": "calculated", "desorption": {"log10_prefactor_per_second_at_250_C": 17.3, "log10_rate_constant_per_second": {"r²SCAN+rVV10": [3.6, 6.3, 8.0], "rev-vdW-DF2": [5.7, 7.9, 9.4], "optB88-vdW": [2.5, 5.3, 7.2], "HSE06-D3(BJ)": [1.1, 4.2, 6.3], "ωB97M-V": [2.7, 5.5, 7.4], "spread": [4.6, 3.7, 3.1]}}}, "reactions": "None was found, of the sorts that are searched."}}, "inhibitor_layers": {"Ru(0001)": {"form": "a layer of C₂H₅S from Et₂S₂, held by S–Ru bonds (Et₂S₂ → 2 C₂H₅S*)", "molecules_in_the_cell": 4, "molecules_per_nm2": 2.5, "height_Å": 5.0, "bonds_to_the_face": {"S–Ru": {"for_each_molecule": 6.0, "mean_Å": 2.35}}, "share_of_the_face_hidden_from_above": 0.94, "widest_opening_from_above_Å": 1.0, "widest_opening_with_one_missing_Å": 5.0, "energy_of_adding_the_first_eV": {"r²SCAN+rVV10": -5.54, "rev-vdW-DF2": -4.97, "optB88-vdW": -4.79, "spread": "0.75 eV (14%)"}, "loss_by_heat": {"equation": "C₂H₅S* → C₂H₅* + S*", "doubts": ["Some of these results are doubtful; see the notes after them."], "reaction_energy_eV": {"r²SCAN+rVV10": 0.09, "rev-vdW-DF2": 0.03, "optB88-vdW": 0.0, "spread": "0.09 eV"}, "vibrations": "calculated and estimated", "log10_rate_of_crossing_its_top_per_molecule_per_second": {"r²SCAN+rVV10": [6.7, 7.9, 8.8], "rev-vdW-DF2": [7.6, 8.6, 9.4], "optB88-vdW": [7.4, 8.5, 9.2], "spread": [0.9, 0.7, 0.6]}, "notes_on_the_results": {"doubts": ["By r²SCAN+rVV10 at 250 °C its product mostly falls back, so its rate of crossing is an upper limit on its decomposing by this path.", "In C₂H₅S* → C₂H₅* + S* nothing was followed to the gas. Its products lie where the path ended, which may be far above their lowest places. So the molecule may decompose nearly as fast as it crosses that top.", "The layer is crowded, in that its weakest molecule gains 1.2 eV less than a lone one in r²SCAN+rVV10. Any one molecule's loss can relieve that, so a fast loss may only thin the layer."]}}}, "HfO₂": {"form": "a layer of whole Et₂S₂ molecules (Et₂S₂ → Et₂S₂*)", "doubts": ["Some of these results are doubtful; see the notes after them."], "molecules_in_the_cell": 1, "molecules_per_nm2": 0.8, "height_Å": 2.8, "bonds_to_the_face": {"S–Hf": {"for_each_molecule": 1.0, "mean_Å": 2.99}}, "share_of_the_face_hidden_from_above": 0.33, "widest_opening_from_above_Å": 7.5, "face's_protons_left_in_the_cell": {"O–H": 8}, "energy_of_adding_the_first_eV": {"r²SCAN+rVV10": -1.25, "rev-vdW-DF2": -1.08, "optB88-vdW": -1.36, "HSE06-D3(BJ)": -1.46, "ωB97M-V": -1.33, "spread": "0.38 eV (30%)"}, "notes_on_the_results": {"doubts": ["By r²SCAN+rVV10 this form wouldn't be taken up in 100 s at 100 Pa and then stay for a second, between 100 and 300 °C, so the layer may not form.", "The layer that we call full hides 33% of the face, not counting the face's own groups, and has an opening 7.5 Å wide. One more molecule can be added, and only our criterion on its energy stops the layer there."]}}}, "precursor_on_a_full_layer": {"Ru(0001)": {"note": "These take the layer as given, though r²SCAN+rVV10 doesn't show it to stay at 150 or 250 or 350 °C.", "cell": "1.57 nm², with 164 atoms in the slab and its layer, 2×2 k-points and a cutoff of 510 eV", "doubts": ["Some of these results are doubtful; see the notes after them."], "whole_molecule": {"held_by": "bonding of its Hf to an inhibitor's S and bonding of its Cl to the face's Ru", "shortest_distances_Å": {"its Cl to the face's Ru": 2.58, "its Hf to an inhibitor's S": 2.65}, "height_of_its_Hf_above_the_undisturbed_layer's_highest_heavy_atom_Å": 0.2, "bader_charge_of_the_bound_molecule_e": -0.18, "binding_energy_eV": {"r²SCAN+rVV10": -0.83, "rev-vdW-DF2": -0.43, "optB88-vdW": -0.64, "spread": "0.40 eV (48%)"}, "vibrations": "estimated", "desorption": {"log10_prefactor_per_second_at_250_C": 17.6, "log10_rate_constant_per_second": {"r²SCAN+rVV10": [8.5, 10.2, 11.4], "rev-vdW-DF2": ["at once", "at once", "at once"], "optB88-vdW": [10.7, 12.1, 12.9]}}}, "fastest_reaction_by_r²SCAN+rVV10_at_250_C": {"equation": "HfCl₄ → HfCl₃* + Cl*", "doubts": ["Some of these results are doubtful; see the notes after them."], "sort": "scission of its Hf–Cl bond", "lengths_at_its_top_Å": {"Hf–Cl, parting": 2.88}, "reaction_energy_eV": {"r²SCAN+rVV10": -1.07, "rev-vdW-DF2": -0.87, "optB88-vdW": -1.1, "spread": "0.23 eV (21%)"}, "vibrations": "from the clean face and estimated", "log10_prefactor_per_second_at_250_C": 13.1, "notes_on_the_results": {"doubts": ["By r²SCAN+rVV10 at 250 °C its product mostly falls back, so its rate rests on the assumed further step, and would be higher if that is quicker.", "The search moved inhibitors by up to 1.9 Å across the face, and the energies include that. No barrier to those moves was calculated, so the layer may block more than this shows."]}}, "notes_on_the_results": {"doubts": ["The whole precursor also has a lower state between the inhibitors. In r²SCAN+rVV10 it lies at -0.89 eV from the gas, and a held structure on that way in at +0.12. The rates don't wait in it, and so may be too high where it's cool.", "The search moved inhibitors by up to 2.4 Å across the face, and the energies include that. No barrier to those moves was calculated, so the layer may block more than this shows."]}}, "HfO₂": "It wasn't calculated, since this layer isn't shown to stay at any of these temperatures, by any of the methods."}, "precursor_on_a_layer_with_one_molecule_missing": {"Ru(0001)": {"note": "These take the layer as given, though r²SCAN+rVV10 doesn't show it to stay at 150 or 250 or 350 °C.", "cell": "1.57 nm², with 148 atoms in the slab and its layer, 2×2 k-points and a cutoff of 510 eV", "not_searched": ["No further reaction was searched, since in the learned potential the precursor reacts freely with the face itself."], "whole_molecule": {"held_by": "bonding of its Hf to the face's Ru and bonding of its Cl to the face's Ru", "shortest_distances_Å": {"its Cl to the face's Ru": 2.51, "its Hf to the face's Ru": 2.54}, "height_of_its_Hf_above_the_undisturbed_layer's_highest_heavy_atom_Å": -1.7, "bader_charge_of_the_bound_molecule_e": -0.53, "binding_energy_eV": {"r²SCAN+rVV10": -3.12, "rev-vdW-DF2": -2.64, "optB88-vdW": -2.71, "spread": "0.48 eV (15%)"}, "vibrations": "estimated", "desorption": {"log10_prefactor_per_second_at_250_C": 17.6, "log10_rate_constant_per_second": {"r²SCAN+rVV10": [-18.9, -11.9, -7.2], "rev-vdW-DF2": [-13.1, -7.3, -3.3], "optB88-vdW": [-14.0, -7.9, -3.8], "spread": [5.8, 4.6, 3.9]}}}}, "HfO₂": "It wasn't calculated, since this layer isn't shown to stay at any of these temperatures, by any of the methods."}, "comparison": {"about": "These are calculated steps on ideal slabs, and no forecast of whether or where a film grows, even where the methods agree. A rule that we built on such steps called 22 of 50 published cases of selective deposition rightly (44%), where always saying “no selectivity” gets 25. What follows comes from the same states as the rates above. The precursor's uptake is how often an empty site gains it for at least a second. Where the bound molecule stays that long, every collision is assumed to count, less any that a calculated saddle before that state turns back. Otherwise it's the collisions times the chance of its likeliest reaction that leaves its central atom there. It has a range where a product can fall back or carry that atom off, or where the whole molecule, if it ignored its neighbours, would fill most sites but leaves within a second, as the further step that uses that state up takes a second or no time. Where r²SCAN+rVV10 has a by-product leave within that second, its calculated exit is the further step, and gives no range. By our own criterion the inhibitor stays where a lone molecule takes the layer's form within 100 s at 100 Pa, and then can't return to the gas within a second. A form that loses an H to a metal, or an acidic one to a bare metallic nitride's N or a metal's adsorbed O (whose hop to the metal is assumed), stays instead unless it's over 0.2 eV uphill in free energy, with that H adsorbed or gone as H₂ at 0.1 Pa, and always where we lack the H's energy. The layer is then taken to be complete, unless heat removes one of its molecules, or takes one over the top of a scission on a metal (other than a β hydrogen's), within a second, which may only thin it, and the precursor then has no rate. Nor has it where a form that wouldn't last crosses such a top, or loses one of two fragments other than H, sooner than it returns to the gas. Otherwise, where no form stays the surface is taken to be clean, though a few molecules may still break there, and where only another form does, whose layer wasn't calculated, the precursor has no rate. A layer is full by our own cut-off on what a further molecule gains, and a missing molecule's site is as it was before the inhibitor came. Further bonds, cross-links and reactions of a molecule's leftover ligands are left out, and only a few sorts of loss were searched. A form that has given off a by-product is assumed not to return, though on a hydroxylated oxide it might, by taking a neighbouring OH's proton.", "the_inhibitor's_fate": {"Ru(0001)": {"r²SCAN+rVV10": ["thins or decomposes", "thins or decomposes", "thins or decomposes"], "rev-vdW-DF2": ["thins or decomposes", "thins or decomposes", "thins or decomposes"], "optB88-vdW": ["thins or decomposes", "thins or decomposes", "thins or decomposes"]}, "HfO₂": {"r²SCAN+rVV10": ["doesn't stay", "doesn't stay", "doesn't stay"], "rev-vdW-DF2": ["doesn't stay", "doesn't stay", "doesn't stay"], "optB88-vdW": ["doesn't stay", "doesn't stay", "doesn't stay"], "HSE06-D3(BJ)": ["doesn't stay", "doesn't stay", "doesn't stay"], "ωB97M-V": ["doesn't stay", "doesn't stay", "doesn't stay"]}}, "log10_of_the_precursor's_uptake_on_Ru(0001)_over_that_on_HfO₂": {"without the inhibitor": {"r²SCAN+rVV10": [0.0, 0.0, 0.0], "rev-vdW-DF2": [0.0, 0.0, 0.0], "optB88-vdW": [0.0, 0.0, 0.0], "spread": [0.0, 0.0, 0.0]}}, "at_250_C": {"the inhibitor": "By r²SCAN+rVV10, on Ru(0001) the inhibitor thins or decomposes, and on HfO₂ it doesn't stay. On Ru(0001) heat breaks up a better-held molecule of the layer in very roughly 10^-8 s (C₂H₅S* → C₂H₅* + S*, +0.1 eV), though its fragments may rejoin. What that leaves can differ from the calculated gap.", "without the inhibitor": "By r²SCAN+rVV10, on Ru(0001) the precursor binds by 2.9 eV and stays, and is assumed to be taken up at every collision, which is an upper limit, as any barrier on its way in is left out. On HfO₂ the precursor binds by 2.8 eV and stays, and is assumed to be taken up at every collision, which is an upper limit, as any barrier on its way in is left out. Its calculated uptake is within tenfold on the two by all 3 methods. It's over 1 s⁻¹ on both by all 3 methods."}}}